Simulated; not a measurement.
{"formula": "Zr2Au2Ga3", "space_group": "Cmcm", "property": "relaxed structure and formation energy", "method": {"name": "r²SCAN", "program": "our DFT code", "known_error": "On alloys and other crystals with few anions or none in our tests, it missed measured formation enthalpies by 0.05 eV per atom and volumes by 1.5% on average. Its competing phases and elements may have used any of our builds. Put on one zero, their energies agreed within 0.13 meV per atom in nine of ten, but about one magnetic run in fifty ended in another state."}, "notes": ["A learned potential took the relaxation's first steps, and DFT finished it. No distortion of lower symmetry was looked for, except any that an order of spins or orbitals brings, so the crystal may be unstable against one.", "The values with spin–orbit coupling rest on a further run, with no atom moved. All the others leave it out. In our tests on six compounds, our DFT code and VASP differed by 0.01 eV per atom on average in the coupling's effect on the formation energy.", "The hull is built from a list of measured and predicted phases of these elements, in the same method. Most of those were relaxed by a learned potential and then loosely by DFT, which in a few left the potential's cell as it was.", "In our tests the cohesive energies of 22 transition metals missed by 0.4 eV per atom on average, and a compound carries its elements' errors in proportion.", "The states at the Fermi level are averaged over about 0.1 eV.", "A label such as Zr1 counts that element's sites, in the structure's order.", "The formation energy is relative to ω-Zr (lower in r²SCAN than its usual form), fcc Au and α-Ga.", "Our list of phases has no other structure of this formula, so none was compared."], "structure": {"cell": {"a": 4.408, "b": 18.898, "c": 6.121}, "sites": [["Zr", "4c", 0, 0.0266, 0.25], ["Zr", "4c", 0, 0.8578, 0.25], ["Au", "8f", 0, 0.2967, 0.0027], ["Ga", "4c", 0, 0.1777, 0.25], ["Ga", "8f", 0, 0.4347, 0.041]], "relaxed_in": "r²SCAN", "before_relaxation": {"source": "a calculated one from the Alexandria database", "space_group": "Cmcm", "cell": {"a": 4.449, "b": 19.327, "c": 6.049}, "sites": [["Zr", "4c", 0, 0.0235, 0.25], ["Zr", "4c", 0, 0.859, 0.25], ["Au", "8f", 0, 0.2952, 0.0039], ["Ga", "4c", 0, 0.1717, 0.25], ["Ga", "8f", 0, 0.4332, 0.0315]]}}, "values": {"formation_energy_eV_per_atom": -0.508, "energy_above_hull_meV_per_atom": 101, "cohesive_energy_eV_per_atom": 4.33, "band_gap_eV": 0.0, "states_at_fermi_level_per_eV_per_atom": 0.37, "unenhanced_sommerfeld_coefficient_mJ_per_K2_per_mol_of_atoms": 0.88, "density_g_per_cm3": 10.23, "volume_Å3_per_atom": 18.21, "magnetic_order": "none", "formation_energy_with_spin_orbit_eV_per_atom": -0.52, "band_gap_with_spin_orbit_eV": 0.0, "states_at_fermi_level_with_spin_orbit_per_eV_per_atom": 0.38, "dimensions_of_bonding": 3, "is_polar": false, "nearest_neighbours_Å": {"Ga–Ga": 2.52, "Au–Ga": 2.62, "Zr–Ga": 2.86, "Zr–Au": 2.91}, "neighbours": {"Zr1": "9 Ga (1 at 2.86, 4 at 2.93 and 4 at 3.08 Å) and 5 Zr (1 at 3.19, 2 at 3.22 and 2 at 3.76 Å)", "Zr2": "6 Au (4 at 2.91 and 2 at 3.30 Å), 6 Ga (4 at 2.93 and 2 at 3.13 Å) and 3 Zr (1 at 3.19 and 2 at 3.76 Å)", "Au": "4 Ga (1 at 2.62, 1 at 2.71 and 2 at 2.74 Å), 4 Au (2 at 2.82, 1 at 3.03 and 1 at 3.09 Å) and 3 Zr (2 at 2.91 and 1 at 3.30 Å)", "Ga1": "6 Au (2 at 2.71 and 4 at 2.74 Å) and 3 Zr (1 at 2.86 and 2 at 3.13 Å)", "Ga2": "2 Ga at 2.52 and 2.56 Å, 1 Au at 2.62 Å and 6 Zr (4 at 2.93 and 2 at 3.08 Å)"}, "lowest_mixture_of_other_formulas": [{"formula": "ZrAuGa", "space_group": "P-6m2", "share_of_atoms": 0.714, "formation_energy_eV_per_atom": -0.68, "structure_is_from": "the Materials Project"}, {"formula": "AuGa2", "space_group": "Fm-3m", "share_of_atoms": 0.143, "formation_energy_eV_per_atom": -0.225, "structure_is_from": "the Materials Project"}, {"formula": "ZrGa2", "space_group": "Imma", "share_of_atoms": 0.143, "formation_energy_eV_per_atom": -0.642, "structure_is_from": "our own calculations"}], "energy_above_that_mixture_meV_per_atom": 101}, "notes_on_the_results": {"notes": ["The ZrGa₂ in the mixture lies 26 meV per atom below a measured form, which is in space group Cmmm (COD 1522709).", "No lower state came from starting with parallel or opposed spins."]}, "run_times": {"relaxation_and_ground_state": ["The learned potential PET-MAD, first guess at the structure, which DFT may not use (14 atoms): 9 s on 4 vCPUs (AMD EPYC).", "Our DFT code, r²SCAN single point, 9 runs (14 atoms): from 15 s (120 k-points, light settings) to 36 s (120 k-points, spin-polarised, light settings) on 4 vCPUs, summing to 3.9 min.", "Our DFT code, r²SCAN single point, 3 runs: from 14 s (28 atoms, 60 k-points, spin-polarised, light settings) to 57 s (28 atoms, 96 k-points, spin-polarised, light settings) on 16 vCPUs, summing to 93 s.", "Our DFT code, r²SCAN relaxation (14 atoms, 162 k-points, 7 steps): 21 s on 16 vCPUs (Intel Xeon).", "Our DFT code, r²SCAN single point with band energies (14 atoms, 216 k-points, bands at 190 k-points): 16 s on 16 vCPUs (Intel Xeon).", "Our DFT code, r²SCAN single point with density of states (14 atoms, 100 k-points, 800-point k-mesh for the density of states): 15 s on 16 vCPUs (Intel Xeon).", "Our DFT code, r²SCAN+SOC single point with density of states (14 atoms, 100 k-points, 800-point k-mesh for the density of states): 54 s on 16 vCPUs (Intel Xeon).", "Together these used 69 vCPU-minutes."]}}